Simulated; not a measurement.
{"formula": "Y2RuO6", "space_group": "P2_1/c", "property": "Mössbauer parameters", "of": {"nucleus": "99Ru"}, "method": {"name": "r²SCAN", "program": "dft", "known_error": "In our tests its isomer shifts missed 11 measured ones by 0.06 mm/s on average, of a range of 1.9."}, "notes": ["The parameters are for atoms at rest. Velocities are for the γ ray of 89.4 keV. The coupling is eQVzz, for the excited level's tabulated quadrupole moment Q of +231 mb (Stone, IAEA, INDC(NDS)-0833, 2021).", "The hyperfine field rests on the calculated magnetic order, leaves out its orbital and dipolar parts, which can be as large, and isn't given as a value. In our tests on two oxides, with parallel spins, it was 0.9 and 2.9 times the measured one.", "The isomer shift is against Ru metal, from the density at the nucleus by a straight line that is fitted to the measured shifts of 11 sites. Four of those are complex ions, which we calculated in salts of our own choice. We haven't compared this nucleus's calculated couplings with measured ones.", "The gradients are those of the magnetic state, whose order, uneven filling of the orbitals or slight distortion can give a site a gradient or an asymmetry that the structure's symmetry forbids.", "The gradient at Ru depends on how its open d shell is filled, which spin–orbit coupling, left out here, can change. In our tests on four salts of Fe with nearly degenerate d orbitals, the splittings were mostly 1.6 to 3 times too large.", "The remaining notes are on the crystal's structure and ground state.", "r²SCAN can choose the wrong magnetic order, or give one to a crystal that really has none."], "caution": "The crystal's structure or ground state is in some doubt; see the notes after the results.", "structure": {"cell": {"a": 5.336, "b": 5.832, "c": 8.641, "beta": 121.14}, "sites": [["Y", "4e", 0.3015, 0.0948, 0.7595], ["Ru", "2a", 0, 0, 0], ["O", "4e", 0.083, 0.0592, 0.2358], ["O", "4e", 0.2207, 0.7245, 0.0792], ["O", "4e", 0.3561, 0.1647, 0.056]], "relaxed_in": "r²SCAN", "starting_structure": "a calculated one from the Alexandria database"}, "values": {"sites": {"Ru": {"isomer_shift_mm_per_s": 0.35, "quadrupole_coupling_mm_per_s": -0.61, "Vzz_1e21_V_per_m2": -7.9, "asymmetry": 0.67, "Vzz_axis": "towards a neighbouring O", "contact_hyperfine_field_T": null}}}, "ground_state": {"method": "r²SCAN", "program": "dft", "energy_above_hull_meV_per_atom": 85, "magnetic_order": "antiferromagnetic"}, "notes_on_the_results": {"notes": ["At Ru the calculation gives a contact hyperfine field of size 32.9 T.", "By Löwdin's projections, Ru's d orbitals hold 5.93 electrons, and dxy + dx²−y² − (dxz + dyz)/2 − dz² is −0.30, with z along the axis of Vzz. These counts move charge from anions to cations, so they compare only between sites with like neighbours, and to about 0.03 electron. A positive imbalance makes Vzz more positive, but uneven p orbitals, which aren't counted, often outweigh it.", "The remaining notes are on the crystal's structure and ground state.", "Without a U, the gap in r²SCAN of a compound with moments on an open d shell can be several times too narrow.", "The ground state leaves out spin–orbit coupling, which is strong on Ru, and can change or remove the moments, and with them the order and any gap."]}, "run_times": {"this_property": ["r²SCAN single point with electric field gradients (36 atoms, 200 k-points, spin-polarised): 51 s on 16 vCPUs (AMD EPYC).", "r²SCAN single point (36 atoms, 200 k-points, spin-polarised): 63 s on 16 vCPUs (AMD EPYC).", "Together these used 30 vCPU-minutes."]}}